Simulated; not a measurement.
{"formula": "Ca3Ru2O7", "space_group": "Cmc2_1", "property": "vacancy", "of": {"defect": "Ca vacancy", "site": ["Ca", "8b", 0.1884, 0.2431, 0.1151], "charge": 0}, "method": {"name": "r²SCAN supercell, relaxed in a fixed cell", "program": "dft", "known_error": "In 25 pure metals the vacancy's energy was 0.3 eV from the measured one on average and up to 1.1 eV off; no alloy or metallic compound was checked, and of magnetic compounds only two oxides, whose O vacancies were 0.3 and 0.9 eV too high."}, "notes": ["It is in a ferromagnetic supercell of 96 atoms that repeats every 11.1 Å.", "In the compound the chemical potential of Ca is at most its element's, and wherever it is lower, the vacancy costs less by as much.", "An element's sites are numbered in the order in which the structure lists them.", "The remaining notes are on the crystal's structure and ground state.", "Without a U, r²SCAN can turn an insulating oxide or halide with moments into a metal.", "r²SCAN can give a metal moments that are too large, or that the real one lacks, and can choose the wrong order."], "caution": "The crystal's structure or ground state is in some doubt; see the notes after the results.", "values": {"formation_energy_with_its_atom_put_in_its_element_eV": 5.89, "the_same_with_no_atom_moved_eV": 6.93, "element_as": "fcc Ca (space group Fm-3m)", "change_of_net_moment_muB": 2.0}, "structure": {"cell": {"a": 19.454, "b": 5.374, "c": 5.548}, "sites": [["Ca", "4a", 0, 0.2338, 0], ["Ca", "8b", 0.1884, 0.2431, 0.1151], ["Ru", "8b", 0.0988, 0.2526, 0.5595], ["O", "4a", 0, 0.338, 0.5803], ["O", "8b", 0.0806, 0.0519, 0.2602], ["O", "8b", 0.1169, 0.4504, 0.8542], ["O", "8b", 0.1987, 0.1794, 0.5382]], "relaxed_in": "r²SCAN", "starting_structure": "a calculated one from the Materials Project"}, "ground_state": {"method": "r²SCAN", "program": "dft", "energy_above_hull_meV_per_atom": 8, "magnetic_order": "ferromagnetic", "kind_of_order_is_decided_in_this_method": false}, "notes_on_the_results": {"notes": ["Of the sites that DFT relaxed, the cheapest is Ca2.", "Relaxing moves the nearest atoms: 6 O by 0.03 to 0.24 Å outwards.", "A learned potential (PET-OMat) gave DFT its first guesses, and found no other low minimum by pushing the atoms around this vacancy. Also relaxed: Ca1, 0.16 eV higher (its largest move is O's 0.12 Å). That comparison is only on the relaxation's coarser k-points.", "The remaining notes are on the crystal's structure and ground state.", "Learned potentials relaxed some other structures of this formula and put them higher, and DFT didn't calculate them, so one may still be lower.", "The magnetic order is undecided, since the lowest states are too close to rank with confidence.", "The ground state leaves out spin–orbit coupling, which is strong on Ru, and can change or remove the moments, and with them the order and any gap."]}, "run_times": {"this_property": ["The learned potential PET-OMat, relaxations of a supercell with a vacancy (95 atoms, 2 defect positions): 2.1 min on 16 vCPUs (AMD EPYC).", "r²SCAN relaxation in a fixed cell, 3 runs (16 k-points, spin-polarised, 5 steps): from 3.2 min (96 atoms) to 3.6 min (95 atoms) on 16 vCPUs (AMD EPYC), summing to 10 min.", "r²SCAN single point, 2 runs (24 atoms, spin-polarised): 66 s (64 k-points) and 9.6 min (540 k-points) on 4 vCPUs.", "r²SCAN single point, 2 runs (95 atoms, 16 k-points, spin-polarised): 2.4 min each on 16 vCPUs (AMD EPYC).", "r²SCAN single point (95 atoms, 135 k-points, spin-polarised): 9.8 min on 32 vCPUs (AMD EPYC).", "Together these used 11 vCPU-hours.", "Its runs, timed or not, include those on the perfect crystal, but not any shared ones behind its element's energy."]}}